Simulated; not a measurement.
{"material": "amorphous In₅₄Ga₃₇Hf₉ oxide", "nominal_atomic_percent": {"Ga": 14.54, "Hf": 3.54, "In": 21.22, "O": 60.71}, "how_its_cells_were_made": "The learned potential PET-MAD-S 1.6 cooled 6 melts of about 100 atoms (starting temperature 3100 to 4000 K) at 68 to 87 K/ps, with its pressure corrected to DFT's, to 45% of their starting temperature, and then to 300 K in a few ps. VASP, in r²SCAN+rVV10 without spin, then relaxed each glass's atoms and volume at 0 K. Springs kept the hot anions from pairing. So fast a quench leaves more disorder than a real glass has, and the composition may really crystallise or unmix.", "cell": "Number 1 of 6. One cell's values scatter about the glass's.", "atoms_in_the_cell": {"Ga": 15, "Hf": 3, "In": 21, "O": 60}, "structure": {"method": "A learned potential's quench, last relaxed in r²SCAN+rVV10 by our DFT code.", "cubic_cell_side_angstrom": 10.749, "positions_angstrom": {"Ga": [[5.41, 1.44, 8.63], [2.62, 1.8, 7.31], [1.66, 10.53, 10.01], [8.17, 4.92, 3.52], [6.31, 0.2, 0.88], [1.39, 7.02, 7.77], [2.87, 8.31, 5.31], [5.68, 2.32, 3.34], [3.57, 9.4, 8.3], [5.65, 3.08, 6.37], [5.86, 7.54, 4.05], [0.96, 1.14, 1.61], [9.21, 6.53, 8.92], [10.61, 7.22, 3.67], [9.91, 9.17, 6.99]], "Hf": [[3.3, 10.16, 2.5], [3.75, 2.36, 0.75], [8.56, 1.84, 2.85]], "In": [[5.52, 5.37, 1.25], [0.66, 4.35, 2.24], [2.78, 6.62, 2.72], [8.62, 4.07, 0.51], [5.28, 10.54, 5.56], [7.98, 7.62, 1.24], [6.01, 5.88, 8.79], [8.86, 1.15, 6.81], [8.29, 9.39, 4.0], [3.56, 5.4, 5.98], [8.22, 3.71, 7.91], [0.54, 3.08, 9.38], [9.32, 0.57, 10.48], [4.31, 8.07, 0.25], [0.63, 0.74, 4.88], [0.13, 4.24, 5.91], [6.83, 9.16, 8.63], [8.32, 6.54, 6.09], [3.16, 5.08, 9.63], [0.76, 7.7, 0.24], [2.8, 2.78, 4.04]], "O": [[4.06, 1.37, 2.87], [2.61, 0.35, 8.49], [9.77, 5.65, 4.45], [8.4, 10.04, 7.65], [1.94, 2.72, 1.94], [3.8, 9.64, 4.42], [1.29, 3.08, 7.46], [9.46, 7.14, 10.61], [9.47, 3.69, 2.6], [2.64, 3.15, 10.07], [9.4, 2.1, 8.8], [0.01, 0.02, 6.69], [10.65, 4.24, 0.18], [2.55, 8.49, 1.68], [6.25, 7.06, 0.03], [9.54, 8.31, 2.66], [4.04, 5.85, 7.94], [6.55, 8.94, 5.28], [7.53, 10.08, 10.5], [4.38, 3.75, 5.12], [4.87, 6.79, 2.68], [9.11, 3.06, 6.09], [2.61, 8.87, 9.84], [0.08, 9.64, 10.47], [5.25, 1.32, 10.45], [3.45, 6.13, 0.66], [1.49, 0.13, 3.12], [5.17, 10.51, 7.69], [5.2, 4.41, 10.13], [1.53, 7.76, 4.23], [7.61, 7.25, 8.02], [4.3, 7.15, 5.21], [0.67, 6.44, 2.04], [7.66, 5.5, 1.79], [10.49, 7.83, 8.06], [6.88, 8.56, 2.72], [4.98, 8.3, 8.92], [9.01, 0.57, 4.52], [4.3, 2.55, 7.66], [9.94, 0.76, 1.9], [1.39, 6.27, 9.43], [2.25, 4.84, 3.69], [5.89, 1.65, 5.12], [4.91, 3.49, 2.0], [6.89, 1.98, 7.65], [1.54, 5.78, 6.41], [2.45, 8.49, 7.08], [2.67, 0.5, 0.77], [2.67, 1.21, 5.58], [9.46, 8.25, 5.44], [0.68, 2.79, 4.45], [8.05, 2.09, 0.74], [4.93, 9.81, 1.27], [9.57, 5.4, 7.4], [7.24, 3.3, 3.63], [6.53, 4.64, 6.99], [0.57, 1.33, 10.47], [7.11, 6.18, 4.5], [6.77, 0.83, 2.57], [8.02, 5.03, 9.52]]}}, "density": {"method": "The volume that VASP's r²SCAN+rVV10 gave after the learned potential's quench.", "known_error": "It was 4% from the measured density (root mean square) in 45 oxide glasses and dense films.", "g_per_cm3": 6.62}, "thermal_conductivity": {"method": "Calculated by the harmonic theory of Allen and Feldman, in r²SCAN+rVV10 without spin, by our plane-wave PAW DFT code. That relaxed the cell's atoms again at its volume, to 0.003 eV/Å, and found its force constants by perturbation theory, at 500 eV and Γ. They were interpolated to 4×4×4 wavevectors, with the long-ranged forces of the Born charges. A mode's diffusivity sums its couplings to the others by the heat flux, and we gave that sum's delta function a Gaussian's standard deviation of 1.1 meV, which is four spacings of the lower half of the modes. The modes have Bose–Einstein statistics, and the structure is frozen at every temperature. Anharmonicity, the long free paths of sound waves, any electrons' heat and a film's interfaces are left out.", "known_error": "It usually reads low, and it failed its check on films. For about 55 bulk oxide glasses at room temperature, it gave a median 0.8 of the measured value, and 0.65 to 1.1 for eight in ten. About a quarter of those were measured as diffusivities, which we multiplied by our own heat capacities. For 19 oxide and nitride films the median was 0.8 too, but that range was 0.5 to 1.6, and it predicted the changes between one laboratory's films no better than assuming none. In–Zn and In–Ga–Zn oxides read 0.45 to 0.75, and no oxide of Hf or Zr could be checked. Other temperatures are nearly unchecked, and the cold values can be much lower still, as Si₃N₄'s was at 100 K.", "at_300_k_w_per_m_k": 0.779, "along_x_y_and_z_at_300_k_w_per_m_k": [0.823, 0.747, 0.766], "by_temperature_w_per_m_k": {"100 K": 0.42, "150 K": 0.561, "200 K": 0.661, "250 K": 0.73, "300 K": 0.779, "400 K": 0.837, "500 K": 0.869, "600 K": 0.888}}, "dielectric_response": {"method": "Perturbation theory in r²SCAN+rVV10 by our DFT code, on a shifted 2×2×2 mesh, with the ions' part from the harmonic modes at Γ. One soft mode can dominate that part in a cell.", "known_error": "These weren't themselves checked against measurements. In 356 oxide cells both constants were a median 2% above those of a method in VASP, whose static constant erred by about 25% against measured oxides. That one was 1.6 to 1.8 times too high for five of nine films with much La or Zr, and only 0.4 to 0.6 of the four highest measured constants, those of Nb₂O₅, SrTa₂O₆, LaLuO₃ and a bismuth borate.", "electronic_dielectric_constant": 4.2, "static_dielectric_constant": 15.0, "mean_born_charges_e": {"Ga": 3.01, "Hf": 4.84, "In": 3.26, "O": -2.14}}, "run_times": ["r²SCAN+rVV10 relaxation, perturbation theory with a field and Allen–Feldman sums in our DFT code (99 atoms): 1,169 s on 16 vCPUs (AMD EPYC)."]}